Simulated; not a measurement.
{"formula": "Ga2Se3", "space_group": "I4_1md", "property": "orbital make-up of the electronic states", "method": {"name": "r²SCAN+rVV10, with Löwdin's projections of the states", "program": "our DFT code", "known_error": "In our tests on 61 crystals, our DFT code and VASP agreed within 0.05 eV on a centre and 1 point on a share nine times in ten, but another choice of orbitals often changes a share by 10 to 60% of itself, and typically moves a centre by 0.1 eV, or by 0.3 for an early metal's d and 0.7 for a metal's p."}, "notes": ["Our DFT code projects the states on free atoms' orbitals, made orthogonal by Löwdin's method, and our own script averages over energy, so counts and shares are approximate.", "A shell's centre is the mean energy of the middle 80% of its filled states, over all its element's atoms, and its marks are the means around their 10% and 90% points. Its count includes its share of the bonds, so a formally empty shell has one too.", "Energies are from the valence-band top, and states are counted down to −17 eV. A shell may have gaps between its marks, so its centre is a mean and needn't be a level. Weight in a distant band can pull a mark far out, and the centre too.", "The shares of the highest filled and the lowest empty state are means over any states that are degenerate with them. Those within 0.3 eV can differ, since a flatter band nearby can outweigh that state.", "The rest of the states lies in shells that aren't named, such as most elements' outer s, or in no orbital, as between the atoms.", "These states are calculated without spin–orbit coupling, which would split Se 4p.", "The remaining notes are on the crystal's structure and ground state.", "The gap in r²SCAN+rVV10 is typically 20 to 30% too narrow, by our tests."], "caution": "The crystal's structure or ground state is in some doubt; see the notes after the results.", "structure": {"cell": {"a": 7.072, "c": 10.95}, "sites": [["Ga", "8b", 0, 0.2328, 0], ["Se", "4a", 0, 0, 0.6212], ["Se", "8b", 0, 0.2454, 0.22]], "relaxed_in": "r²SCAN+rVV10", "starting_structure": "a calculated one from the Open Quantum Materials Database"}, "values": {"filled_shells": {"Ga 4s": {"electrons_per_atom": 1.0, "centre_eV": -6.9, "lower_mark_eV": -13.4, "upper_mark_eV": -4.1}, "Ga 4p": {"electrons_per_atom": 1.7, "centre_eV": null, "lower_mark_eV": null, "upper_mark_eV": -1.5}, "Se 4p": {"electrons_per_atom": 4.4, "centre_eV": -2.36, "lower_mark_eV": -5.6, "upper_mark_eV": -0.6}}, "shares_within_0.3_eV_of_the_valence_band_top_percent": {"Se 4p": 96, "Ga 4p": 1, "the rest": 2}, "shares_within_0.3_eV_of_the_conduction_band_bottom_percent": {"Ga 4s": 38, "Se 4p": 36, "Ga 4p": 14, "the rest": 12}, "shares_of_the_highest_filled_state_percent": {"Se 4p": 97, "Ga 4p": 1, "the rest": 2}, "shares_of_the_lowest_empty_state_percent": {"Ga 4s": 37, "Se 4p": 35, "Ga 4p": 16, "the rest": 12}}, "ground_state": {"method": "r²SCAN+rVV10", "program": "our DFT code", "energy_above_hull_meV_per_atom": 27, "magnetic_order": "none"}, "notes_on_the_results": {"notes": ["Part of Ga 4p lies far down, among the s bands, which pull its lower mark down to −13.0 eV, and can pull its centre too, which comes out at −5.45 eV, so neither is given as a value.", "The remaining notes are on the crystal's structure and ground state.", "The crystal lies 27 meV per atom above another structure of this formula, a measured one (COD 2020137) in space group Cc."]}, "run_times": {"this_property": ["Our DFT code, r²SCAN+rVV10 single point with density of states (10 atoms, 5×5×5 k-mesh, 10×10×10 k-mesh for the density of states): 29 s on 16 vCPUs (AMD EPYC)."]}}